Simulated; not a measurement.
{"formula": "CeFeSb2", "space_group": "C2/m", "property": "band gap", "method": {"name": "HSE06, without phonons or spin–orbit coupling", "program": "dft", "known_error": "In our tests HSE06 gave no result for about one crystal in 500."}, "notes": ["The remaining notes are on the crystal's structure and ground state.", "r²SCAN leaves the 4f electron of trivalent Ce at the Fermi level, which can make an insulator a metal. A partly filled 4f shell has several states in r²SCAN, and a calculation can end in one that is up to 0.1 eV per atom above the lowest. r²SCAN puts the magnetic metals Cr, Fe and Co too low in energy beside many of their compounds, so one that has been made can seem unstable, most of all where that element is among its competing phases.", "r²SCAN can give a metal moments that are too large, or that the real one lacks, and can choose the wrong order."], "caution": "The crystal's structure or ground state is in some doubt; see the notes after the results.", "values": {"band_gap_eV": null}, "structure": {"cell": {"a": 6.036, "b": 6.033, "c": 10.878, "beta": 91.58}, "sites": [["Ce", "4i", 0.2363, 0, 0.2625], ["Fe", "4g", 0, 0.2213, 0], ["Sb", "4h", 0, 0.2494, 0.5], ["Sb", "4i", 0.2681, 0, 0.8467]], "relaxed_in": "r²SCAN", "starting_structure": "a calculated one from the Materials Project"}, "ground_state": {"method": "r²SCAN", "program": "dft", "energy_above_hull_meV_per_atom": 79, "band_gap_eV": 0.0, "band_gap_with_spin_orbit_eV": 0.0, "magnetic_order": "ferrimagnetic", "kind_of_order_is_decided_in_this_method": false}, "notes_on_the_results": {"notes": ["HSE06 gave no result. The run of HSE06 didn't finish.", "The remaining notes are on the crystal's structure and ground state.", "The crystal's relaxation began in space group P4/nmm with 8 atoms in the primitive cell, and didn't keep that symmetry.", "The magnetic order is undecided, since the lowest states are too close to rank with confidence."]}, "run_times": {"this_property": ["HSE06 single point with band energies, unfinished (8 atoms, 120 k-points, bands at 11 k-points, spin-polarised): 5.0 h on 16 vCPUs (AMD EPYC).", "PBEsol+U single point, 2 runs (8 atoms, 16 k-points, spin-polarised): 23 to 87 s each on 4 vCPUs (AMD EPYC).", "PBEsol+U search for the lowest filling of the orbitals (8 atoms, 16 k-points, spin-polarised, light settings): 28 s on 4 vCPUs (AMD EPYC).", "HSE06 single point with band energies, with its SCF unconverged, 2 runs (8 atoms, 120 k-points, bands at 11 k-points, spin-polarised): 2.6 to 4.4 min each on 16 vCPUs (AMD EPYC).", "Together these used 82 vCPU-hours."]}}